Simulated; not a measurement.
{"material": "amorphous SiO₂/largely crystalline HfO₂ with an oxide layer of 50% Ba and 50% Ta", "family": "dipole layers between amorphous silica and largely crystalline hafnia", "design": {"dopant": "Ta", "codopant": "Ba", "share": 50}, "added_cations_1e14_per_cm2": {"Ba": 3.63, "Ta": 3.63}, "method": "Learned potentials made this structure. NEP89 quenched the two films, and PET-MAD relaxed them, and then, with every mass set to 25 u, melted the middle of the stack at 5000 K, held it at 3200 K for 4.5 ps, cooled it to 1400 K in 9 ps and then to 100 K, and relaxed it. r²SCAN at 500 eV (PAW, Γ point, dipole correction) then relaxed it for up to 12 steps, towards 0.12 eV/Å. Atoms tagged 0 stayed where the potentials put them, and those tagged 2 moved as one body. The undoped stacks' and crystalline oxides' values were calculated beforehand in the DFT code, with the same PAW files. A threshold shift is the vacuum step of a blank, which is the same stack with a layer of HfO₂, less this stack's.", "check_against_measurements": "This method missed its check: for six elements, differences between mean shifts were 0.32 V off, where 0.25 was allowed and predicting no change gives 0.44. That supports a large change's direction, and not its size. The other quantities are unchecked. No measured shift was compared for Ba.", "limits": "There is no silicon channel, gate metal or fixed charge, and the layer was put at the interface by hand. The potentials have no explicit long-range electrostatics. PET-MAD's energies favour large dipoles more than r²SCAN's do, so it probably exaggerates differences between layers. The slab's free faces can set its gap. The melt's height is fixed by an assumed volume for each oxide, which the added thickness mostly repeats.", "note": "This is one small glass. Its step scatters from glass to glass by 0.6 to 1.2 V, depending on the layer, so only the mean of many is a prediction. A state's shares are as the DFT code divides it among the atoms, and another division would give other shares.", "zero_of_the_shifts": "The blank only adds HfO₂ to HfO₂, which should shift nothing, yet its vacuum step lies 0.26 ± 0.05 V from that of the stack with no layer, for an unknown cause. So the zero of these shifts is unsure by about that much, and those from the blank were mostly more negative than the measured ones.", "threshold_shift_of_all_cells_V": {"mean": -0.731, "standard_error": 0.082, "cells": 128, "mean_from_the_stack_with_no_layer": -0.466}, "r2SCAN": {"vacuum_step_hafnia_less_silica_eV": -0.334, "slab_gap_eV": 4.236, "highest_filled_state_shares": {"O": 0.94, "Si": 0.0, "Hf": 0.04, "Ta": 0.01, "Ba": 0.01}, "lowest_empty_state_shares": {"O": 0.43, "Si": 0.02, "Hf": 0.26, "Ta": 0.24, "Ba": 0.05}, "threshold_shift_V": -0.213, "largest_force_left_eV_per_angstrom": 0.085, "dopants": {"Ba": {"effective_coordination_number": 5.92, "oxygen_bond_angstrom": 2.716, "share_of_its_oxygens_on_Si": 0.48, "share_of_its_oxygens_on_Hf": 0.33}, "Ta": {"effective_coordination_number": 4.5, "oxygen_bond_angstrom": 1.908, "share_of_its_oxygens_on_Si": 0.11, "share_of_its_oxygens_on_Hf": 0.63}}, "Si_O_Si_bridges": 44, "oxygens_on_one_Si": 8, "O_O_bonds": 0}, "structure_from_the_learned_potentials": {"cell_angstrom": [10.5, 10.5, 30.0], "elements": "O O Si Si O O O O O Si O O O Si Si Si O O Si O Si O O Si O Si O Si O O O O O O O Si Si O Si O Si Si Si O O O Si Si O Si O O O O Si O O Si O O O O O O Si O O O O O Si O Hf O O O O Hf Hf Hf O O O O O Hf O Hf O Hf O O O O Hf Hf O O Hf O O O Hf Hf Hf O O O O Hf O O Hf O O Hf Hf O O O O O O O O Hf O Hf O O O O Hf O O O Hf Hf O Hf O O Hf O Ta O Ba O O O O Ta O O Ta O Ba Ta O O Ba O O Ba O O", "tags": "0101110001010011111010110011101101100000001000010100000110111011010100112212122211112121211122221212111212221122211211221221111211121221222112121111111111111111111111", "positions_angstrom": [[4.548, 9.423, 6.406], [9.893, 3.453, 9.498], [1.286, 8.733, 9.015], [0.797, 2.668, 9.807], [0.691, 8.347, 15.986], [3.447, 0.615, 10.44], [8.358, 1.677, 8.576], [8.595, 7.397, 7.869], [8.01, 4.345, 7.681], [4.154, 6.825, 10.327], [7.079, 8.586, 5.916], [1.043, 1.652, 11.107], [4.397, 6.359, 8.793], [4.321, 5.8, 7.296], [3.145, 8.588, 12.543], [2.03, 7.629, 15.298], [9.25, 7.759, 12.546], [4.697, 4.702, 14.262], [8.503, 6.361, 12.075], [0.946, 1.65, 8.558], [9.314, 7.478, 9.375], [2.76, 8.645, 8.327], [5.943, 1.291, 9.828], [0.705, 9.409, 17.277], [8.089, 6.135, 5.69], [7.242, 4.876, 6.336], [9.02, 8.892, 10.177], [4.39, 1.761, 9.837], [3.155, 8.281, 16.22], [6.336, 0.711, 5.434], [3.063, 7.868, 11.058], [3.769, 5.478, 11.104], [6.229, 2.314, 7.473], [5.954, 8.557, 16.03], [1.204, 8.918, 18.778], [0.662, 1.818, 6.947], [0.393, 9.435, 6.34], [3.767, 2.085, 8.408], [6.037, 2.273, 5.876], [2.039, 2.406, 6.371], [8.977, 3.139, 8.145], [6.831, 1.205, 8.474], [1.991, 0.306, 11.099], [0.237, 0.528, 6.041], [6.647, 10.227, 7.853], [4.456, 2.57, 5.735], [3.451, 2.866, 6.99], [8.821, 9.211, 11.806], [1.895, 8.942, 5.898], [3.06, 4.04, 11.157], [9.952, 2.892, 6.862], [6.951, 3.549, 5.364], [3.434, 4.455, 7.272], [9.718, 8.455, 5.747], [8.378, 7.651, 6.282], [2.477, 3.656, 12.564], [1.94, 3.813, 9.971], [3.227, 8.516, 6.753], [9.435, 10.391, 12.618], [8.918, 5.047, 12.833], [4.749, 8.534, 12.922], [3.613, 6.975, 6.426], [5.562, 7.553, 10.634], [4.338, 3.017, 10.851], [6.135, 9.835, 6.355], [8.692, 6.355, 10.413], [0.512, 7.299, 9.191], [7.135, 9.261, 12.043], [0.296, 9.447, 7.953], [5.799, 5.492, 6.73], [6.087, 8.036, 12.085], [1.239, 9.643, 10.322], [1.594, 0.094, 23.106], [5.429, 8.849, 22.627], [6.434, 7.099, 21.039], [0.225, 0.098, 24.579], [1.226, 7.052, 21.011], [9.431, 1.844, 24.206], [1.593, 7.094, 23.105], [9.431, 8.843, 24.209], [3.262, 3.82, 17.49], [6.666, 1.849, 18.892], [8.32, 3.63, 17.179], [1.458, 0.055, 20.931], [5.474, 7.097, 24.585], [7.937, 3.545, 19.333], [8.286, 0.094, 24.635], [10.448, 5.439, 20.471], [2.706, 1.844, 22.823], [2.683, 4.102, 19.419], [4.223, 3.443, 20.538], [6.602, 5.063, 18.956], [0.226, 7.097, 24.58], [8.285, 3.595, 24.633], [4.178, 8.843, 24.21], [6.842, 7.095, 23.111], [9.99, 5.216, 15.706], [0.178, 5.35, 22.622], [2.751, 0.025, 19.285], [7.954, 1.845, 22.823], [8.07, 7.086, 16.971], [9.401, 3.615, 20.782], [8.265, 0.267, 18.618], [1.593, 3.595, 23.106], [5.641, 8.953, 20.325], [8.285, 7.094, 24.636], [5.474, 0.096, 24.584], [7.954, 5.346, 22.822], [3.584, 5.796, 19.799], [5.322, 1.752, 20.521], [7.956, 8.844, 22.823], [5.474, 3.596, 24.585], [4.178, 5.344, 24.211], [1.802, 0.093, 17.124], [1.382, 3.71, 20.984], [4.179, 1.843, 24.212], [7.699, 6.923, 18.806], [6.659, 0.154, 20.976], [0.179, 8.849, 22.623], [5.428, 5.349, 22.628], [4.158, 0.061, 20.723], [0.225, 3.596, 24.578], [3.033, 3.595, 24.633], [4.688, 6.043, 16.64], [0.933, 4.944, 18.681], [0.128, 1.882, 20.447], [6.658, 3.504, 20.994], [6.843, 0.094, 23.112], [9.346, 2.024, 18.878], [4.161, 1.477, 18.503], [2.691, 3.077, 15.161], [3.034, 0.094, 24.634], [2.428, 2.025, 16.876], [0.178, 1.849, 22.621], [2.707, 8.845, 22.819], [9.526, 10.482, 20.265], [9.43, 5.344, 24.208], [6.842, 3.595, 23.111], [5.427, 1.85, 22.627], [5.348, 5.339, 20.486], [5.634, 7.315, 18.822], [3.033, 7.094, 24.633], [0.114, 8.752, 20.556], [2.706, 5.345, 22.821], [10.065, 4.293, 17.231], [4.142, 0.981, 15.994], [7.194, 5.249, 15.318], [9.671, 9.921, 17.375], [0.557, 2.794, 16.624], [5.763, 3.093, 16.148], [6.925, 6.733, 12.635], [3.596, 4.771, 15.685], [7.34, 9.054, 19.132], [2.145, 6.002, 15.396], [4.774, 7.901, 17.176], [2.541, 10.14, 12.502], [0.258, 3.538, 13.726], [5.599, 1.54, 17.055], [4.218, 9.226, 18.629], [1.741, 1.939, 19.076], [4.411, 2.124, 13.564], [7.134, 0.466, 16.794], [2.249, 7.926, 13.714], [8.372, 9.067, 15.169], [9.084, 5.251, 18.887], [9.294, 7.302, 20.198]]}, "structure_after_r2SCAN": {"cell_angstrom": [10.5, 10.5, 30.0], "elements": "O O Si Si O O O O O Si O O O Si Si Si O O Si O Si O O Si O Si O Si O O O O O O O Si Si O Si O Si Si Si O O O Si Si O Si O O O O Si O O Si O O O O O O Si O O O O O Si O Hf O O O O Hf Hf Hf O O O O O Hf O Hf O Hf O O O O Hf Hf O O Hf O O O Hf Hf Hf O O O O Hf O O Hf O O Hf Hf O O O O O O O O Hf O Hf O O O O Hf O O O Hf Hf O Hf O O Hf O Ta O Ba O O O O Ta O O Ta O Ba Ta O O Ba O O Ba O O", "tags": "0101110001010011111010110011101101100000001000010100000110111011010100112212122211112121211122221212111212221122211211221221111211121221222112121111111111111111111111", "positions_angstrom": [[4.548, 9.423, 6.406], [9.906, 3.447, 9.489], [1.286, 8.733, 9.015], [0.803, 2.653, 9.821], [1.14, 7.937, 15.938], [3.468, 0.778, 10.586], [8.358, 1.677, 8.576], [8.595, 7.397, 7.869], [8.01, 4.345, 7.681], [4.212, 6.813, 10.331], [7.079, 8.586, 5.916], [1.006, 1.628, 11.125], [4.397, 6.359, 8.793], [4.321, 5.8, 7.296], [3.265, 8.547, 12.507], [2.463, 7.267, 15.193], [9.397, 7.715, 12.452], [5.207, 4.302, 13.996], [8.638, 6.304, 12.035], [0.946, 1.65, 8.558], [9.33, 7.457, 9.357], [2.76, 8.645, 8.327], [5.944, 1.251, 9.824], [1.195, 9.099, 17.12], [8.089, 6.135, 5.69], [7.242, 4.876, 6.336], [9.064, 8.882, 10.126], [4.425, 1.819, 9.823], [3.629, 7.934, 16.05], [6.336, 0.711, 5.434], [3.187, 7.947, 10.978], [3.681, 5.534, 11.136], [6.229, 2.314, 7.473], [6.402, 8.367, 15.86], [1.745, 8.643, 18.604], [0.662, 1.818, 6.947], [0.393, 9.435, 6.34], [3.767, 2.085, 8.408], [6.037, 2.273, 5.876], [2.039, 2.406, 6.371], [8.977, 3.139, 8.145], [6.831, 1.205, 8.474], [2.006, 0.312, 11.154], [0.237, 0.528, 6.041], [6.647, 10.227, 7.853], [4.456, 2.57, 5.735], [3.451, 2.866, 6.99], [8.922, 9.171, 11.756], [1.895, 8.942, 5.898], [3.162, 4.02, 11.125], [9.952, 2.892, 6.862], [6.951, 3.549, 5.364], [3.434, 4.455, 7.272], [9.718, 8.455, 5.747], [8.378, 7.651, 6.282], [2.721, 3.436, 12.506], [1.97, 3.77, 9.998], [3.227, 8.516, 6.753], [9.578, 10.339, 12.551], [9.123, 5.002, 12.774], [4.873, 8.521, 12.876], [3.613, 6.975, 6.426], [5.671, 7.416, 10.66], [4.514, 3.181, 10.666], [6.135, 9.835, 6.355], [8.731, 6.314, 10.369], [0.512, 7.299, 9.191], [7.248, 9.198, 11.998], [0.296, 9.447, 7.953], [5.799, 5.492, 6.73], [6.215, 7.962, 12.086], [1.307, 9.672, 10.299], [2.148, -0.216, 22.9], [5.983, 8.538, 22.421], [6.988, 6.793, 20.822], [0.78, -0.212, 24.373], [1.76, 6.75, 20.802], [9.986, 1.533, 24.001], [2.148, 6.784, 22.899], [9.986, 8.532, 24.003], [3.728, 3.5, 17.282], [7.19, 1.564, 18.704], [8.836, 3.345, 16.98], [1.994, -0.242, 20.736], [6.028, 6.787, 24.379], [8.467, 3.251, 19.154], [8.84, -0.217, 24.429], [10.979, 5.156, 20.28], [3.26, 1.534, 22.617], [3.215, 3.797, 19.215], [4.768, 3.133, 20.299], [7.127, 4.758, 18.761], [0.781, 6.786, 24.374], [8.84, 3.284, 24.428], [4.733, 8.532, 24.004], [7.397, 6.784, 22.905], [10.502, 4.986, 15.571], [0.733, 5.04, 22.416], [3.284, -0.278, 19.098], [8.508, 1.534, 22.617], [8.526, 6.795, 16.788], [9.943, 3.323, 20.592], [8.758, -0.008, 18.472], [2.148, 3.284, 22.9], [6.161, 8.637, 20.112], [8.84, 6.783, 24.43], [6.029, -0.214, 24.378], [8.509, 5.035, 22.616], [4.106, 5.49, 19.587], [5.859, 1.441, 20.329], [8.511, 8.533, 22.617], [6.029, 3.286, 24.379], [4.732, 5.033, 24.005], [2.27, -0.219, 16.852], [1.93, 3.39, 20.775], [4.733, 1.532, 24.006], [8.212, 6.625, 18.627], [7.208, -0.153, 20.745], [0.734, 8.538, 22.417], [5.982, 5.038, 22.422], [4.688, -0.242, 20.53], [0.78, 3.285, 24.372], [3.588, 3.285, 24.428], [5.237, 5.747, 16.372], [1.45, 4.636, 18.494], [0.669, 1.587, 20.246], [7.197, 3.203, 20.798], [7.398, -0.217, 22.906], [9.879, 1.735, 18.689], [4.692, 1.145, 18.291], [3.195, 2.744, 14.954], [3.588, -0.217, 24.428], [2.903, 1.709, 16.651], [0.733, 1.539, 22.415], [3.262, 8.534, 22.613], [10.05, 10.186, 20.076], [9.984, 5.034, 24.002], [7.397, 3.284, 22.905], [5.982, 1.539, 22.421], [5.872, 5.034, 20.283], [6.135, 6.995, 18.626], [3.587, 6.784, 24.427], [0.641, 8.457, 20.368], [3.26, 5.034, 22.615], [10.581, 4.007, 17.063], [4.687, 0.695, 15.765], [7.664, 4.964, 15.177], [10.169, 9.62, 17.242], [1.04, 2.512, 16.385], [6.125, 2.93, 16.063], [7.085, 6.682, 12.641], [4.168, 4.406, 15.472], [7.845, 8.75, 18.908], [2.703, 5.653, 15.185], [5.272, 7.593, 16.979], [2.576, 10.067, 12.517], [0.55, 3.326, 13.643], [6.099, 1.288, 16.853], [4.72, 8.903, 18.441], [2.263, 1.615, 18.853], [4.809, 1.816, 13.293], [7.678, 0.28, 16.582], [2.454, 7.727, 13.626], [8.824, 8.811, 15.088], [9.601, 4.96, 18.707], [9.831, 7.018, 19.992]]}, "run_times": ["melt and quench of 2 cells with the learned potential PET-MAD, 64 runs (166 atoms): 1,967 to 9,373 s each on 4 vCPUs (AMD EPYC, Intel Xeon).", "r²SCAN relaxation, 128 runs (166 atoms): 128 to 1,095 s each on 16 vCPUs (AMD EPYC, Intel Xeon).", "HSE06 single point, 4 runs (166 atoms): 546 to 1,048 s each on 16 vCPUs (AMD EPYC, Intel Xeon)."]}